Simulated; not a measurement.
{"formula": "TlHgIrCl6", "space_group": "P312", "property": "spin–orbit splittings at the band edges", "method": {"name": "r²SCAN with spin–orbit coupling", "program": "dft", "known_error": "In our tests on 11 semiconductors with no atom heavier than tellurium, r²SCAN's split-off energies were typically 5% under the measured ones (in Carrier and Wei, arXiv:cond-mat/0403409), while its gaps are usually too narrow, and its spin splittings have had only one test against measurement (Sakano et al., arXiv:1205.3005)."}, "notes": ["The bands, and so the gap, were made self-consistent with spin–orbit coupling, with no atom moved.", "Coordinates of k are in the reciprocal axes of the conventional cell.", "The remaining notes are on the crystal's structure and ground state.", "In our tests on compounds of Rh, Ir, Pd, Pt or Au with oxygen or a halogen, the gap in r²SCAN+rVV10 was typically 30 to 50% narrower than HSE06's, which may itself be too wide.", "With spin–orbit coupling a gap in r²SCAN+rVV10 is usually too narrow, so it needn't be nearer the real one than the gap without."], "structure": {"cell": {"a": 6.632, "c": 6.64}, "sites": [["Tl", "1a", 0, 0, 0], ["Hg", "1d", "1/3", "2/3", 0.5], ["Ir", "1f", "2/3", "1/3", 0.5], ["Cl", "6l", 0.3846, 0.0401, 0.7046]], "relaxed_in": "r²SCAN+rVV10", "starting_structure": "a calculated one from the Alexandria database"}, "values": {"r²SCAN_gap_without_the_coupling_eV": 1.91, "r²SCAN_gap_with_the_coupling_eV": 1.56, "valence_top_at": "near k = (0.33, 0.33, 0.17)", "conduction_bottom_at": "near k = (0.67, −0.33, 0.4)", "valence_spin_splitting_meV": 460, "conduction_spin_splitting_meV": 220}, "ground_state": {"method": "r²SCAN+rVV10", "program": "dft", "energy_above_hull_meV_per_atom": 34, "magnetic_order": "none"}, "notes_on_the_results": {"notes": ["Without the coupling, neither edge is a threefold level that lies clear of the other bands, so no split-off energy is given.", "Spins at the valence edge: the next level's spin isn't opposed to the edge's. The edge and the nearest level with an opposed spin lie 461 meV apart, with their spins along [0 0 1]. The edge is a valley away from the k-points at which time reversal makes them meet, so it has no linear coefficient. Of such points the band comes nearest to the edge at L, 190 meV lower, near which its branches part by 2αk, with α of 0.47 eV Å along [0 1 −1], 0.19 along [2 1 0], and 0.12 at right angles to both.", "Spins at the conduction edge: the band's two branches lie 219 meV apart, with their spins along [0 0 1]. The edge is a valley away from the k-points at which time reversal makes them meet, so it has no linear coefficient. Of such points the band comes nearest to the edge at L, 395 meV higher, near which its branches part by 2αk, with α of 1.09 eV Å roughly along [0 3 1] and 0.13 across it."]}, "run_times": {"this_property": ["r²SCAN single point, 2 runs (9 atoms): 5 s (4×4×4 k-mesh) and 8 s (192 k-points) on 4 vCPUs (AMD EPYC).", "r²SCAN single point with band energies, 3 runs (9 atoms, 4×4×4 k-mesh): from 16 s (bands at 36 k-points) to 25 s (bands at 64 k-points) on 4 vCPUs (Intel Xeon), summing to 63 s.", "r²SCAN+SOC single point with band energies (9 atoms, 4×4×4 k-mesh, with a search for the band edges over many further k-points): 23 s on 16 vCPUs (Intel Xeon).", "Together these used 11 vCPU-minutes."]}}